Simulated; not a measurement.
{"formula": "SrCu2GeSe4", "space_group": "I222", "property": "effective masses", "method": {"name": "r²SCAN without spin–orbit coupling or phonons, as the bare bands' conductivity masses, averaged over each edge's carriers at 300 K", "program": "The DFT code and BoltzTraP2 26.3.1", "known_error": "Our tests don't cover masses that fail their checks, or that are from a gap under 0.1 eV."}, "notes": ["Carrier masses, by BoltzTraP2 on the DFT code's bands in r²SCAN without spin–orbit coupling, whose gap is 0.10 eV. They are averaged over the carriers in all of a band edge's valleys at 300 K, with one relaxation time. Below, k is in the reciprocal axes of the conventional cell. The figures in these notes are only a guide, and aren't given as values.", "The remaining notes are on the crystal's structure and ground state.", "r²SCAN puts Cu's and Ag's filled d levels too high, so such a compound's gap is typically 0.6 to 1.1 eV too narrow, and can close."], "caution": "Some of these results are doubtful; see the notes after them.", "values": {"electron_mass_mₑ": null, "hole_mass_mₑ": null}, "structure": {"cell": {"a": 6.567, "b": 7.32, "c": 8.049}, "sites": [["Sr", "2a", 0, 0, 0], ["Cu", "4j", 0, 0.5, 0.1637], ["Ge", "2c", 0, 0, 0.5], ["Se", "8k", 0.2125, 0.1836, 0.6707]], "relaxed_in": "r²SCAN", "starting_structure": "a calculated one from the Alexandria database"}, "ground_state": {"method": "r²SCAN", "program": "dft", "energy_above_hull_meV_per_atom": 58, "magnetic_order": "none"}, "notes_on_the_results": {"notes": ["Electrons, whose edge lies at the zone-boundary point k = (0, 0, 1): 0.29 mₑ along c, 0.37 along a and 0.53 along b, with a harmonic mean of 0.37. Their density-of-states mass, with all bands and valleys, is 0.36 mₑ. At the edge's own wavevector, the next band lies 2.01 eV higher. Among the states within 0.1 eV of the edge, that vertical distance falls to about 1.93 eV.", "Holes, whose edge lies at the zone-boundary point k = (0, 0, 1): 0.32 mₑ along b, 0.46 along c and 0.77 along a, with a harmonic mean of 0.45. Their density-of-states mass, with all bands and valleys, is 0.44 mₑ. At the edge's own wavevector, the next band lies 1.55 eV lower. Among the states within 0.1 eV of the edge, that vertical distance falls to about 1.43 eV.", "With a gap under 0.1 eV the masses are unsure, since a slight error in the levels could close it, or change a light mass greatly.", "The remaining notes are on the crystal's structure and ground state.", "Another structure of this formula, one from the Materials Project in space group Ama2, lies 47 meV per atom below the crystal."]}, "run_times": {"this_property": ["r²SCAN single point with band energies, 4 runs (8 atoms, 6×6×6 k-mesh): from 16 s (bands at 58 k-points) to 19 s (bands at 90 k-points) on 4 vCPUs (AMD EPYC), summing to 69 s.", "r²SCAN single point with band energies, 2 runs (8 atoms, 6×6×6 k-mesh, bands at 320 k-points): 20 s each on 16 vCPUs (AMD EPYC).", "BoltzTraP2, band interpolation and Boltzmann transport (8 atoms, 2 bands, 274 irreducible k-points): 10 s on 4 vCPUs (AMD EPYC).", "Together these used 16 vCPU-minutes."]}}